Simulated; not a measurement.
{"formula": "Ba3Al2Ge4", "space_group": "C2/m", "property": "band gap", "method": {"name": "HSE06, without phonons or spin–orbit coupling", "program": "dft", "known_error": "In our tests HSE06 closed several narrow gaps, of up to 0.3 eV, and an optical one of 0.75 eV. A zero can also be false where the real crystal has a lower symmetry."}, "caution": "The crystal's structure or ground state is in some doubt; see the notes after the results.", "values": {"band_gap_eV": 0.0}, "structure": {"cell": {"a": 17.578, "b": 4.401, "c": 7.524, "beta": 114.8}, "sites": [["Ba", "2a", 0, 0, 0], ["Ba", "4i", 0.1502, 0, 0.5707], ["Al", "4i", 0.3284, 0, 0.0514], ["Ge", "4i", 0.2037, 0, 0.153], ["Ge", "4i", 0.4854, 0, 0.3302]], "relaxed_in": "r²SCAN", "starting_structure": "a calculated one from the Alexandria database"}, "ground_state": {"method": "r²SCAN", "program": "dft", "energy_above_hull_meV_per_atom": 49, "band_gap_eV": 0.0, "magnetic_order": "none"}, "notes_on_the_results": {"notes": ["The remaining notes are on the crystal's structure and ground state.", "The crystal lies 49 meV per atom above another structure of this formula, one built by analogy with a form of Sr₃Al₂Ge₄, in space group C2/m too but with its atoms arranged differently."]}, "run_times": {"this_property": ["HSE06 single point with band energies (9 atoms, 72 k-points, bands at 9 k-points): 23 s on 16 vCPUs (AMD EPYC)."]}}